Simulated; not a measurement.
{"formula": "SrAtF", "space_group": "P4/nmm", "property": "effective masses", "method": {"name": "r²SCAN+rVV10 without spin–orbit coupling or phonons, as the bare bands' conductivity masses, averaged over each edge's carriers at 300 K", "program": "The DFT code and BoltzTraP2 26.3.1", "known_error": "Without spin–orbit coupling, masses in compounds of Tl, Pb, Bi, Po or At can be far off, and in our tests on two lead chalcogenides were about four times the measured ones or more."}, "notes": ["A carrier's mass is the harmonic mean over directions.", "The distance to the next band is the least at one k-point, among the states within 0.1 eV of the edge.", "Spin–orbit coupling on its heavy atoms can change the masses markedly.", "Spin–orbit coupling splits a degenerate valence top, and can make the holes' density-of-states mass lighter.", "Values are capped at 50 mₑ. A heavier mass is only rough, and the interpolation's noise can make it far too light.", "The remaining notes are on the crystal's structure and ground state.", "Nearly all the compounds of At from which the hull is built are copies of like elements' compounds, so a missing competing phase is likelier than usual.", "Spin–orbit coupling, left out unless a result names it, is strong in At. In our r²SCAN tests it raised four astatides' formation energies by 0.2 eV per At atom, lowered KAtF₄'s by as much, and narrowed the astatides' gaps by up to 0.9 eV.", "The gap in r²SCAN+rVV10 is typically 20 to 30% too narrow, by our tests.", "With spin–orbit coupling a gap in r²SCAN+rVV10 is usually too narrow, so it needn't be nearer the real one than the gap without."], "structure": {"origin_choice": 2, "cell": {"a": 4.281, "c": 9.205}, "sites": [["Sr", "2c", 0.25, 0.25, 0.1412], ["At", "2c", 0.25, 0.25, 0.67], ["F", "2a", 0.75, 0.25, 0]], "relaxed_in": "r²SCAN+rVV10", "starting_structure": "a guess, made by putting other elements into another crystal's structure, with its cell estimated from like compounds, by learned potentials and a fit to DFT's volumes"}, "values": {"electron_mass_mₑ": 0.26, "electron_masses_by_direction_mₑ": {"in the ab plane": 0.24, "along c": 0.28}, "electron_density_of_states_mass_mₑ": 0.25, "effective_density_of_conduction_states_at_300_K_per_cm3": 3.2e+18, "conduction_bottom_at": "Γ", "distance_to_the_next_conduction_band_eV": 0.38, "hole_mass_mₑ": 0.94, "hole_masses_by_direction_mₑ": {"in the ab plane": 0.63, "along c": "over 50"}, "hole_density_of_states_mass_mₑ": 8.3, "effective_density_of_valence_states_at_300_K_per_cm3": 6e+20, "valence_top_at": "Γ", "distance_to_the_next_valence_band_eV": 0.0}, "ground_state": {"method": "r²SCAN+rVV10", "program": "dft", "energy_above_hull_meV_per_atom": 0, "magnetic_order": "none"}, "notes_on_the_results": {"notes": ["Holes, whose edge lies at Γ: 0.63 mₑ in the ab plane and 62 along c, with a harmonic mean of 0.94. Their density-of-states mass, with all bands and valleys, is 8.30 mₑ. Two bands meet at the edge, to within 5 meV."]}, "run_times": {"this_property": ["r²SCAN+rVV10 single point with band energies, 3 runs (6 atoms, 64 k-points): from 5 s (bands at 1 k-point) to 22 s (bands at 40 k-points) on 4 vCPUs, summing to 42 s.", "r²SCAN+rVV10 single point with band energies, 4 runs (6 atoms, 64 k-points): from 5 s (bands at 252 k-points) to 21 s (bands at 254 k-points) on 16 vCPUs, summing to 61 s.", "BoltzTraP2, band interpolation and Boltzmann transport (6 atoms, 7 bands, 654 irreducible k-points): 16 s on 4 vCPUs (AMD EPYC).", "Together these used 20 vCPU-minutes."]}}